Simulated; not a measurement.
{"formula": "As2Se2S", "space_group": "C2/m", "property": "Seebeck coefficient against doping and temperature", "of": {"carriers": "holes"}, "method": {"name": "Boltzmann equation at a constant relaxation time, on r²SCAN's bands with spin–orbit coupling and without rVV10", "program": "The DFT code and BoltzTraP2 26.3.1", "known_error": "In our tests on 18 doped crystals with gaps under 1 eV in r²SCAN, it missed 76 measured coefficients by 24 μV/K in the median, and nine in ten by under 100. Our checks add no k-points between the lines that a note describes, so a value can occasionally be off by several times what they show, above all where many bands cross near an edge, as in a supercell."}, "notes": ["Each mass is that of one parabolic band with as many holes and the same conductivity or Seebeck coefficient. Those are of the holes alone, and count the undoped crystal's own among them.", "The values without an axis are for grains of all orientations side by side. In so low a symmetry the axes are the conductivity's principal ones, which are found anew at each doping and temperature.", "While one sign of carrier conducts, the coefficient depends on how the relaxation time changes with energy, and not on its length. The second set of values has scattering in proportion to the density of states, which in doped crystals missed measurements by more, nearly always falling short, and sometimes had the wrong sign.", "The highest power factor is sought among the dopings of 10¹⁷ to 10²¹ per cm³ that give the coefficient the carriers' own sign, and leave the Fermi level within 0.5 eV of the gap.", "Doping only moves the Fermi level in the static crystal's bands, which is crude at 10²¹ per cm³. Phonon drag and polarons are left out, and whether the crystal can be so doped or so heated isn't calculated."], "caution": "Some of these results are doubtful; see the notes after them.", "structure": {"cell": {"a": 20.328, "b": 3.684, "c": 6.697, "beta": 108.7}, "sites": [["As", "4i", 0.1452, 0, 0.3189], ["As", "4i", 0.3272, 0, 0.1258], ["Se", "4i", 0.0879, 0, 0.9375], ["Se", "4i", 0.4243, 0, 0.597], ["S", "4i", 0.2545, 0, 0.7811]], "relaxed_in": "r²SCAN+rVV10", "starting_structure": "a calculated one from the Alexandria database"}, "values": {"net_doping_per_cm3": [1e+18, 1e+19, 1e+20, 1e+21], "seebeck_coefficient_microvolt_per_K": {"300 K": [546, 351, 177, 57], "600 K": [659, 462, 270, 104], "900 K": [171, 508, 324, 145]}, "seebeck_coefficient_with_scattering_by_density_of_states_microvolt_per_K": {"300 K": [472, 275, 94, 26], "600 K": [562, 372, 183, 51], "900 K": [-365, 366, 245, 87]}, "seebeck_coefficient_by_axis_microvolt_per_K": {"best conducting": {"300 K": [533, 337, 162, 69], "600 K": [633, 436, 244, 116], "900 K": [25, 519, 342, 155]}, "second": {"300 K": [575, 379, 202, 35], "600 K": [685, 489, 295, 77], "900 K": [294, 484, 296, 120]}, "third": {"300 K": [532, 337, 168, 66], "600 K": [662, 465, 276, 122], "900 K": [516, 531, 340, 166]}}, "conductivity_over_relaxation_time_1e18_per_ohm_m_s": {"300 K": [0.036, 0.36, 3.6, 27], "600 K": [0.031, 0.31, 3.0, 23], "900 K": [0.049, 0.25, 2.4, 20]}, "conductivity_over_relaxation_time_by_axis_1e18_per_ohm_m_s": {"best conducting": {"300 K": [0.057, 0.57, 5.4, 39], "600 K": [0.041, 0.4, 3.8, 34], "900 K": [0.08, 0.34, 3.4, 30]}, "second": {"300 K": [0.035, 0.36, 3.9, 29], "600 K": [0.037, 0.37, 3.8, 24], "900 K": [0.049, 0.29, 2.8, 20]}, "third": {"300 K": [0.017, 0.17, 1.6, 12], "600 K": [0.014, 0.14, 1.3, 11], "900 K": [0.017, 0.12, 1.2, 10]}}, "undoped_seebeck_coefficient_microvolt_per_K": {"600 K": -434, "900 K": -311}, "undoped_seebeck_coefficient_with_scattering_by_density_of_states_microvolt_per_K": {"600 K": -698, "900 K": -472}, "undoped_seebeck_coefficient_by_axis_microvolt_per_K": {"best conducting": {"600 K": -587, "900 K": -408}, "second": {"600 K": -258, "900 K": -190}, "third": {"600 K": 156, "900 K": 133}}, "undoped_conductivity_over_relaxation_time_1e18_per_ohm_m_s": {"600 K": 0.0018, "900 K": 0.056}, "undoped_conductivity_over_relaxation_time_by_axis_1e18_per_ohm_m_s": {"best conducting": {"600 K": 0.0034, "900 K": 0.11}, "second": {"600 K": 0.0017, "900 K": 0.047}, "third": {"600 K": 0.00037, "900 K": 0.011}}, "undoped_carriers_of_each_sign_per_cm3": {"600 K": 1.3e+16, "900 K": 5.1e+17}, "fermi_level_below_the_valence_band_top_eV": {"300 K": [-0.1, -0.03, 0.04, 0.17], "600 K": [-0.26, -0.14, -0.01, 0.16], "900 K": [-0.44, -0.28, -0.09, 0.13]}, "conductivity_mass_in_electron_masses": {"300 K": [0.77, 0.77, 0.77, 1.1], "600 K": [0.92, 0.92, 0.95, 1.2], "900 K": [1.1, 1.1, 1.2, 1.4]}, "seebeck_mass_in_electron_masses": {"300 K": [1.5, 1.5, 1.7, 1.9], "600 K": [1.8, 1.8, 1.9, 1.9], "900 K": [1.9, 1.9, 1.9, 1.9]}, "highest_power_factor_over_relaxation_time_1e10_W_per_m_K2_s": {"300 K": 14, "600 K": 30, "900 K": 43}, "doping_at_that_power_factor_per_cm3": {"300 K": 4e+20, "600 K": 4e+20, "900 K": 7e+20}, "seebeck_coefficient_at_that_power_factor_microvolt_per_K": {"300 K": 108, "600 K": 163, "900 K": 170}, "gap_of_these_bands_eV": 0.85}, "ground_state": {"method": "r²SCAN+rVV10", "program": "dft", "energy_above_hull_meV_per_atom": 39, "magnetic_order": "none"}, "notes_on_the_results": {"notes": ["The undoped crystal's own electrons and holes change the coefficient by 10 μV/K or more up to 10¹⁹ per cm³ at 900 K, and the second set's often at heavier doping and lower temperature too. Those values hang on the gap, and on giving electrons and holes the same relaxation time. r²SCAN usually makes a gap too narrow. HSE06 gives these bands a gap of 1.18 eV.", "The bands have a gap of 0.85 eV, against a gap of 0.88 eV without spin–orbit coupling.", "Within 0.3 eV of their top, the valence bands have maxima at Γ (one valley), at a point near k = (1.05, 0.1, −0.48) (2 valleys, 0.11 eV lower), at a point near k = (0.93, 0.13, −0.13) (4 valleys, 0.13 eV lower), at a point near k = (0.99, 0.12, −0.23) (4 valleys, 0.25 eV lower) and further off at other points. Here k is in the reciprocal axes of the conventional cell. Valleys with a barrier of under 15 meV between them count as one. Where two bands cross, the interpolation can make the crossing look like a valley.", "The sums count the calculated bands' states within 1.2 eV of the band edges, with BoltzTraP2's limit on the Fermi function's argument (fd._FD_XMAX) set to 60. For the second set, our script finds the mean squared velocity at each energy in bins of 0.005 meV, on up to eight randomly shifted k-meshes.", "BoltzTraP2 interpolated the bands from 2,037 k-points that symmetry leaves distinct, and misses further points near the edges by about 1 meV. The crystal's lattice planes lie up to 9.6 Å apart, so each k-point near a band edge was put on a line of 16 across the zone, at right angles to those planes. As a check, the sums were repeated with lines of half as many, and with a Fourier series that is smoother from one line to the next, each time with other random shifts. That changes the given tables of Seebeck coefficients and conductivities by 1% or less, with a coefficient's size taken as at least 86 μV/K and at most 500.", "The undoped values hang on the gap, and the coefficient above all on the assumption that electrons and holes have the same relaxation time. At 600 K they hold only for a perfect crystal, since a real one's defects can outnumber so few carriers. At 300 K so few carriers cross the gap that they aren't given.", "The remaining notes are on the crystal's structure and ground state.", "The crystal's relaxation moved far from the starting structure.", "Another structure of this formula, one from our own calculations in space group P1, whose strongest bonds, judged by their lengths, form layers, lies 38 meV per atom below the crystal.", "At its size, the gap in r²SCAN+rVV10 is typically 20 to 40% too narrow, by our tests, and can be under half the real one."]}, "run_times": {"this_property": ["r²SCAN single point, 2 runs (10 atoms): 7 s (36 k-points) and 19 s (160 k-points) on 4 vCPUs (AMD EPYC).", "r²SCAN single point with band energies (10 atoms, 135 k-points, bands at 138 k-points): 9 s on 16 vCPUs (AMD EPYC).", "r²SCAN single point with band energies, 2 runs (10 atoms, 135 k-points): 11 s (bands at 16 k-points) and 13 s (bands at 15 k-points) on 4 vCPUs (AMD EPYC).", "r²SCAN+SOC single point with band energies, 4 runs (10 atoms, 96 k-points): from 18 s (bands at 50 k-points) to 68 s (bands at 261 k-points) on 16 vCPUs (AMD EPYC), summing to 2.5 min.", "r²SCAN+SOC single point with band energies, 7 runs (10 atoms, 96 k-points): from 51 s (bands at 223 k-points) to 2.6 min (bands at 222 k-points) on 16 vCPUs (Intel Xeon), summing to 11 min.", "BoltzTraP2, band interpolation and Boltzmann transport (10 atoms, 9 bands, 2,037 irreducible k-points): 99 s on 16 vCPUs (AMD EPYC).", "BoltzTraP2, band interpolation and Boltzmann transport, 2 runs (10 atoms, 9 bands): 43 s (1,112 irreducible k-points) and 45 s (2,037 irreducible k-points) on 4 vCPUs (AMD EPYC).", "BoltzTraP2, band interpolation and search for valleys (10 atoms, 9 bands, 486 irreducible k-points): 18 s on 4 vCPUs (AMD EPYC).", "Together these used 4.2 vCPU-hours."]}}